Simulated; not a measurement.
{"formula": "YHfRh", "space_group": "Pnma", "property": "optical response and colour of a metal", "method": {"name": "r²SCAN", "program": "dft", "known_error": "In our tests on 21 metals, its reflectance near 633 nm missed the measured one by 4 percentage points in the median, but by 19 to 28 in copper, TiN and AuAl₂, and in an earlier test by 38 in VN."}, "notes": ["The spectrum is that of independent particles, without local fields or spin–orbit coupling. The free electrons' damping isn't calculated, but taken as 0.1 eV. The transitions between bands are smeared by 0.1 eV, and their lifetimes, which would smooth peaks and dips, are left out.", "A reflectance is a flat surface's at normal incidence, and the colour is that of its mirror reflection in daylight. They and ε are means over polarisations. The film is free-standing and has that mean ε, and the sunlight is AM1.5G. The sphere is far smaller than the wavelength, and a value for a range is a mean over photon energy. The dip is the lowest clear local minimum from 390 to 750 nm, and its place is only rough.", "The lowest plasmon is taken as the first energy at which ε₁ rises through zero with an ε₂ under 2, or under 5 if that zero is sharp. The strongest peak of energy loss can lie far higher. Over 8 eV ε₁ often grazes zero, so the plasmon can be many eV wide, and another zero could have counted. Its energy hasn't been tested against measurement."], "structure": {"cell": {"a": 6.98, "b": 4.585, "c": 8.268}, "sites": [["Y", "4c", 0.0154, 0.25, 0.1781], ["Hf", "4c", 0.139, 0.25, 0.5752], ["Rh", "4c", 0.271, 0.25, 0.9131]], "relaxed_in": "r²SCAN", "starting_structure": "a guess, made by putting other elements into another crystal's structure, and relaxing or resizing it with learned potentials"}, "values": {"unscreened_plasma_energy_of_free_electrons_eV": 2.48, "least_unscreened_plasma_energy_over_polarisations_eV": 2.07, "polarisation_of_plasmon_and_onset": "along b", "lowest_plasmon_eV": 13.63, "interband_onset_eV": null, "reflectance_percent": {"450 nm": 45, "550 nm": 44, "633 nm": 50, "650 nm": 50}, "permittivity_at_633_nm": {"ε1": 2.1, "ε2": 18}, "dip_in_reflectance": {"wavelength_nm": 500, "reflectance_percent": 41}, "interband_ε2": {"0.5 eV": 69, "0.75 eV": 39, "1 eV": 25, "1.25 eV": 19, "1.5 eV": 20, "2 eV": 17, "3 eV": 14, "5 eV": 9.3}, "colour_CIELAB": {"L*": 73, "a*": 5, "b*": 1, "C*": 6}, "sunlight_absorbed_by_an_opaque_piece_percent": 49, "daylight_through_a_10_nm_film_percent": 31, "width_of_hyperbolic_range_eV": 0.0, "absorption_of_a_small_sphere_in_water_um2_per_um3": {"400 to 700 nm": 14, "700 to 1350 nm": 6.6}, "mean_interband_ε2_from_800_to_2500_nm": 30}, "ground_state": {"method": "r²SCAN", "program": "dft", "energy_above_hull_meV_per_atom": 0, "magnetic_order": "none"}, "notes_on_the_results": {"notes": ["The free electrons' plasma energy is 2.48 eV (2.1 along a, 3.1 along b and 2.2 along c). The plasmon is given for light polarised along b, where the crystal conducts best. That polarisation's ε₁ first rises through zero at 1.12 eV, but with an ε₂ of 15 that is too damped to count as a plasmon. The lowest zero that is sharp, or has little loss, is the plasmon at 13.63 eV.", "For light polarised along b, the ε₂ of the transitions between bands is already over 1 at 0.3 eV, the lowest energy that is looked at, so no onset is given. A clear window, in which it stays under 1 just above the plasmon, is looked for only where the plasmon lies under 5 eV.", "At 633 nm, by axis, ε is 2.9 + 19i along a, −0.47 + 20i along b and 3.7 + 16i along c. Depending on the polarisation, it reflects 50% along a, 54% along b and 46% along c, a contrast of 7 points by the unrounded values.", "The absorption of a small sphere of it in water has no strong, clear peak between 0.5 and 5 eV, but rises to 57 μm² per μm³ by 5 eV. The sphere's plasmon needs ε₁ near −3.5 and a small ε₂.", "From 0.78 eV to 1.25 eV, ε₁ is negative for one polarisation and positive for another, and that is the widest of several such stretches. But to count as hyperbolic it has to be larger in size than ε₂ in both, and no such range is 0.05 eV wide. Within that stretch it comes nearest at 0.92 eV, where ε is 5.8 + 36i along a, −13 + 18i along b and −11 + 30i along c."]}, "run_times": {"this_property": ["r²SCAN single point with independent-particle optics (12 atoms, 224 k-points, 112-point k-mesh for the optics, 245 bands, k·p interpolation between the k-points): 3.6 min on 4 vCPUs (AMD EPYC)."]}}